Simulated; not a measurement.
{"material": "amorphous Be₀.₇Y₀.₃O₁.₁₅ on GaN", "family": "amorphous insulators on GaN and silicon carbide", "design": {"channel": "GaN", "host": "Be", "guest": "Y", "share": 0.3, "nitrogen": 0}, "what": "one periodic stack of amorphous Be₀.₇Y₀.₃O₁.₁₅ and GaN(0001), with two interfaces", "formula": "Be42Ga120Y18H18N120O78", "method": "Quenched from the melt with the learned potential PET-MAD, and partly relaxed in r²SCAN with the channel's inner planes held. The barriers use this stack's line-up, HSE06 edges for the channel, and dielectric-dependent PBE0 edges for the vibrating glass. The channel is two mirrored halves, whose backs are capped with hydrogen and face each other across a gap.", "check_against_measurements": {"summary": "Barriers for holes were compared with 18 photoemission values from three groups, mostly of simple oxides on GaN. A change of insulator within one group's values was 0.63 eV off, against 1.03 eV for predicting no change, but among the metal oxides alone it was hardly better than predicting no change. Barriers for electrons failed the same check (1.6 eV off, no better than no change), and oxynitrides, the interface's own dipole and the other properties are unchecked.", "properties": {"barrier for holes": {"bar": "missed, with an error in a change of 0.63 eV, where 0.5 was allowed and predicting no change gives 1.03", "least_change_taken_as_resolved": "0.65 eV"}}, "failed": {"barrier for electrons": "an error in a change of 1.63 eV, against a bar of 0.50 and 1.60 for predicting no change"}}, "known_limit": "Against 12 measured cases on GaN and SiC, ten of this method's conduction edges were within about 0.8 eV, as often high as low. MgO's was about 3 eV too low, and that of an oxide of Al and Ti 1.5 eV too high. So a change in the barrier for electrons between insulators was no better than predicting none.", "caveats": ["By our own rule, a cell is partly crystallised if its cations' strongest Bragg peak is over half a perfect crystal's. Glassy ones have 0.15 to 0.4 of it, and some lie between.", "The hybrid's gaps of these glasses can miss those of real films by about 2 eV either way. Silica's is 9.9 eV against a measured 8.9 (Afanas'ev and Stesmans, 2000), and MgO's barriers on GaN are 2.3 eV for holes and 0.1 for electrons, against a measured 1.2 and 2.8 (Supardan and colleagues, 2019)."], "quench_ps": 13.8, "partly_crystallised": false, "strongest_bragg_peak_of_the_cations": 0.183, "barriers_ev": {"electrons": 2.378, "holes": 1.409}, "r2scan_gap_at_one_k_point_ev": 2.346, "largest_force_left_ev_angstrom": 0.039, "structure_from_learned_potential": {"lattice_angstrom": [[9.567, 5.524, 0.0], [-9.567, 5.524, 0.0], [0.0, 0.0, 44.764]], "sites_fractional": [["Ga", 0.9954, 0.5002, 0.6293], ["Ga", 0.169, 0.8328, 0.6259], ["Ga", 0.999, 0.0037, 0.6277], ["Ga", 0.1697, 0.3311, 0.6279], ["Ga", 0.3284, 0.6636, 0.6247], ["Ga", 0.3259, 0.1611, 0.625], ["Ga", 0.5102, 0.5073, 0.6258], ["Ga", 0.6605, 0.8361, 0.627], ["Ga", 0.4948, 0.0012, 0.6233], ["Ga", 0.6622, 0.3338, 0.6261], ["Ga", 0.8365, 0.6738, 0.6314], ["Ga", 0.8259, 0.1679, 0.627], ["N", 0.1598, 0.6626, 0.6115], ["N", 0.3288, 0.9977, 0.6102], ["N", 0.1622, 0.1648, 0.6112], ["N", 0.3372, 0.4992, 0.6126], ["N", 0.4939, 0.832, 0.6113], ["N", 0.495, 0.3321, 0.6127], ["N", 0.6745, 0.6765, 0.6128], ["N", 0.8314, 0.0029, 0.6135], ["N", 0.664, 0.1699, 0.6108], ["N", 0.8314, 0.5044, 0.6144], ["N", 0.001, 0.8364, 0.6142], ["N", 0.9996, 0.3343, 0.6152], ["Ga", 0.1653, 0.6659, 0.5685], ["Ga", 0.3323, 0.9993, 0.5676], ["Ga", 0.1657, 0.1662, 0.5684], ["Ga", 0.3338, 0.4993, 0.5689], ["Ga", 0.4994, 0.8327, 0.5682], ["Ga", 0.4993, 0.333, 0.5688], ["Ga", 0.6689, 0.6687, 0.5692], ["Ga", 0.8334, 0.0005, 0.5694], ["Ga", 0.6669, 0.1676, 0.568], ["Ga", 0.8339, 0.5017, 0.5699], ["Ga", 0.9996, 0.8335, 0.5698], ["Ga", 0.0003, 0.334, 0.57], ["N", 0.0, 0.5, 0.5545], ["N", 0.1667, 0.8333, 0.5545], ["N", 0.0, 0.0, 0.5545], ["N", 0.1667, 0.3333, 0.5545], ["N", 0.3333, 0.6667, 0.5545], ["N", 0.3333, 0.1667, 0.5545], ["N", 0.5, 0.5, 0.5545], ["N", 0.6667, 0.8333, 0.5545], ["N", 0.5, 0.0, 0.5545], ["N", 0.6667, 0.3333, 0.5545], ["N", 0.8333, 0.6667, 0.5545], ["N", 0.8333, 0.1667, 0.5545], ["Ga", 0.0, 0.5, 0.5108], ["Ga", 0.1667, 0.8333, 0.5108], ["Ga", 0.0, 0.0, 0.5108], ["Ga", 0.1667, 0.3333, 0.5108], ["Ga", 0.3333, 0.6667, 0.5108], ["Ga", 0.3333, 0.1667, 0.5108], ["Ga", 0.5, 0.5, 0.5108], ["Ga", 0.6667, 0.8333, 0.5108], ["Ga", 0.5, 0.0, 0.5108], ["Ga", 0.6667, 0.3333, 0.5108], ["Ga", 0.8333, 0.6667, 0.5108], ["Ga", 0.8333, 0.1667, 0.5108], ["N", 0.1667, 0.6667, 0.4965], ["N", 0.3333, 1.0, 0.4965], ["N", 0.1667, 0.1667, 0.4965], ["N", 0.3333, 0.5, 0.4965], ["N", 0.5, 0.8333, 0.4965], ["N", 0.5, 0.3333, 0.4965], ["N", 0.6667, 0.6667, 0.4965], ["N", 0.8333, 1.0, 0.4965], ["N", 0.6667, 0.1667, 0.4965], ["N", 0.8333, 0.5, 0.4965], ["N", 0.0, 0.8333, 0.4965], ["N", 1.0, 0.3333, 0.4965], ["Ga", 0.1667, 0.6667, 0.4527], ["Ga", 0.3333, 1.0, 0.4527], ["Ga", 0.1667, 0.1667, 0.4527], ["Ga", 0.3333, 0.5, 0.4527], ["Ga", 0.5, 0.8333, 0.4527], ["Ga", 0.5, 0.3333, 0.4527], ["Ga", 0.6667, 0.6667, 0.4527], ["Ga", 0.8333, 1.0, 0.4527], ["Ga", 0.6667, 0.1667, 0.4527], ["Ga", 0.8333, 0.5, 0.4527], ["Ga", 0.0, 0.8333, 0.4527], ["Ga", 1.0, 0.3333, 0.4527], ["N", 0.0, 0.5, 0.4384], ["N", 0.1667, 0.8333, 0.4384], ["N", 0.0, 0.0, 0.4384], ["N", 0.1667, 0.3333, 0.4384], ["N", 0.3333, 0.6667, 0.4384], ["N", 0.3333, 0.1667, 0.4384], ["N", 0.5, 0.5, 0.4384], ["N", 0.6667, 0.8333, 0.4384], ["N", 0.5, 0.0, 0.4384], ["N", 0.6667, 0.3333, 0.4384], ["N", 0.8333, 0.6667, 0.4384], ["N", 0.8333, 0.1667, 0.4384], ["Ga", 0.0, 0.5, 0.3947], ["Ga", 0.1667, 0.8333, 0.3947], ["Ga", 0.0, 0.0, 0.3947], ["Ga", 0.1667, 0.3333, 0.3947], ["Ga", 0.3333, 0.6667, 0.3947], ["Ga", 0.3333, 0.1667, 0.3947], ["Ga", 0.5, 0.5, 0.3947], ["Ga", 0.6667, 0.8333, 0.3947], ["Ga", 0.5, 0.0, 0.3947], ["Ga", 0.6667, 0.3333, 0.3947], ["Ga", 0.8333, 0.6667, 0.3947], ["Ga", 0.8333, 0.1667, 0.3947], ["N", 0.1667, 0.6667, 0.3804], ["N", 0.3333, 1.0, 0.3804], ["N", 0.1667, 0.1667, 0.3804], ["N", 0.3333, 0.5, 0.3804], ["N", 0.5, 0.8333, 0.3804], ["N", 0.5, 0.3333, 0.3804], ["N", 0.6667, 0.6667, 0.3804], ["N", 0.8333, 1.0, 0.3804], ["N", 0.6667, 0.1667, 0.3804], ["N", 0.8333, 0.5, 0.3804], ["N", 0.0, 0.8333, 0.3804], ["N", 1.0, 0.3333, 0.3804], ["H", 0.3333, 1.0, 0.3576], ["H", 0.1667, 0.1667, 0.3576], ["H", 0.3333, 0.5, 0.3576], ["H", 0.5, 0.8333, 0.3576], ["H", 0.6667, 0.6667, 0.3576], ["H", 0.6667, 0.1667, 0.3576], ["H", 0.8333, 0.5, 0.3576], ["H", 0.0, 0.8333, 0.3576], ["H", 1.0, 0.3333, 0.3576], ["Ga", 0.0073, 0.5045, 0.9975], ["Ga", 0.1671, 0.8313, 0.0015], ["Ga", 0.9937, 0.9948, 0.9989], ["Ga", 0.1706, 0.329, 0.9998], ["Ga", 0.3398, 0.659, 0.0005], ["Ga", 0.3295, 0.1641, 0.9998], ["Ga", 0.5071, 0.4975, 0.0031], ["Ga", 0.6672, 0.8331, 0.0012], ["Ga", 0.4975, 0.9972, 0.0003], ["Ga", 0.6716, 0.3265, 0.9997], ["Ga", 0.8377, 0.6685, 0.0021], ["Ga", 0.8324, 0.1626, 1.0], ["N", 0.1734, 0.6659, 0.014], ["N", 0.3327, 0.0, 0.0148], ["N", 0.162, 0.1601, 0.014], ["N", 0.3361, 0.4932, 0.0156], ["N", 0.4982, 0.8311, 0.0146], ["N", 0.5024, 0.3261, 0.0138], ["N", 0.6705, 0.6682, 0.0156], ["N", 0.8335, 0.9996, 0.0155], ["N", 0.6654, 0.1608, 0.0147], ["N", 0.8373, 0.4981, 0.0135], ["N", 0.0035, 0.8348, 0.015], ["N", 0.0025, 0.3342, 0.012], ["Ga", 0.1675, 0.6662, 0.0578], ["Ga", 0.3335, 0.0003, 0.0581], ["Ga", 0.1657, 0.1654, 0.0577], ["Ga", 0.3332, 0.4991, 0.0586], ["Ga", 0.4997, 0.8332, 0.0581], ["Ga", 0.5002, 0.3315, 0.0579], ["Ga", 0.6674, 0.6676, 0.0588], ["Ga", 0.8338, 0.0002, 0.0583], ["Ga", 0.6665, 0.1657, 0.0581], ["Ga", 0.8343, 0.4995, 0.0576], ["Ga", 0.0008, 0.8345, 0.0583], ["Ga", 0.0004, 0.3338, 0.0569], ["N", 0.0, 0.5, 0.0723], ["N", 0.1667, 0.8333, 0.0723], ["N", 0.0, 0.0, 0.0723], ["N", 0.1667, 0.3333, 0.0723], ["N", 0.3333, 0.6667, 0.0723], ["N", 0.3333, 0.1667, 0.0723], ["N", 0.5, 0.5, 0.0723], ["N", 0.6667, 0.8333, 0.0723], ["N", 0.5, 0.0, 0.0723], ["N", 0.6667, 0.3333, 0.0723], ["N", 0.8333, 0.6667, 0.0723], ["N", 0.8333, 0.1667, 0.0723], ["Ga", 0.0, 0.5, 0.116], ["Ga", 0.1667, 0.8333, 0.116], ["Ga", 0.0, 0.0, 0.116], ["Ga", 0.1667, 0.3333, 0.116], ["Ga", 0.3333, 0.6667, 0.116], ["Ga", 0.3333, 0.1667, 0.116], ["Ga", 0.5, 0.5, 0.116], ["Ga", 0.6667, 0.8333, 0.116], ["Ga", 0.5, 0.0, 0.116], ["Ga", 0.6667, 0.3333, 0.116], ["Ga", 0.8333, 0.6667, 0.116], ["Ga", 0.8333, 0.1667, 0.116], ["N", 0.1667, 0.6667, 0.1303], ["N", 0.3333, 1.0, 0.1303], ["N", 0.1667, 0.1667, 0.1303], ["N", 0.3333, 0.5, 0.1303], ["N", 0.5, 0.8333, 0.1303], ["N", 0.5, 0.3333, 0.1303], ["N", 0.6667, 0.6667, 0.1303], ["N", 0.8333, 1.0, 0.1303], ["N", 0.6667, 0.1667, 0.1303], ["N", 0.8333, 0.5, 0.1303], ["N", 0.0, 0.8333, 0.1303], ["N", 1.0, 0.3333, 0.1303], ["Ga", 0.1667, 0.6667, 0.1741], ["Ga", 0.3333, 1.0, 0.1741], ["Ga", 0.1667, 0.1667, 0.1741], ["Ga", 0.3333, 0.5, 0.1741], ["Ga", 0.5, 0.8333, 0.1741], ["Ga", 0.5, 0.3333, 0.1741], ["Ga", 0.6667, 0.6667, 0.1741], ["Ga", 0.8333, 1.0, 0.1741], ["Ga", 0.6667, 0.1667, 0.1741], ["Ga", 0.8333, 0.5, 0.1741], ["Ga", 0.0, 0.8333, 0.1741], ["Ga", 1.0, 0.3333, 0.1741], ["N", 0.0, 0.5, 0.1884], ["N", 0.1667, 0.8333, 0.1884], ["N", 0.0, 0.0, 0.1884], ["N", 0.1667, 0.3333, 0.1884], ["N", 0.3333, 0.6667, 0.1884], ["N", 0.3333, 0.1667, 0.1884], ["N", 0.5, 0.5, 0.1884], ["N", 0.6667, 0.8333, 0.1884], ["N", 0.5, 0.0, 0.1884], ["N", 0.6667, 0.3333, 0.1884], ["N", 0.8333, 0.6667, 0.1884], ["N", 0.8333, 0.1667, 0.1884], ["Ga", 0.0, 0.5, 0.2321], ["Ga", 0.1667, 0.8333, 0.2321], ["Ga", 0.0, 0.0, 0.2321], ["Ga", 0.1667, 0.3333, 0.2321], ["Ga", 0.3333, 0.6667, 0.2321], ["Ga", 0.3333, 0.1667, 0.2321], ["Ga", 0.5, 0.5, 0.2321], ["Ga", 0.6667, 0.8333, 0.2321], ["Ga", 0.5, 0.0, 0.2321], ["Ga", 0.6667, 0.3333, 0.2321], ["Ga", 0.8333, 0.6667, 0.2321], ["Ga", 0.8333, 0.1667, 0.2321], ["N", 0.1667, 0.6667, 0.2464], ["N", 0.3333, 1.0, 0.2464], ["N", 0.1667, 0.1667, 0.2464], ["N", 0.3333, 0.5, 0.2464], ["N", 0.5, 0.8333, 0.2464], ["N", 0.5, 0.3333, 0.2464], ["N", 0.6667, 0.6667, 0.2464], ["N", 0.8333, 1.0, 0.2464], ["N", 0.6667, 0.1667, 0.2464], ["N", 0.8333, 0.5, 0.2464], ["N", 0.0, 0.8333, 0.2464], ["N", 1.0, 0.3333, 0.2464], ["H", 0.3333, 1.0, 0.2692], ["H", 0.1667, 0.1667, 0.2692], ["H", 0.3333, 0.5, 0.2692], ["H", 0.5, 0.8333, 0.2692], ["H", 0.6667, 0.6667, 0.2692], ["H", 0.6667, 0.1667, 0.2692], ["H", 0.8333, 0.5, 0.2692], ["H", 0.0, 0.8333, 0.2692], ["H", 1.0, 0.3333, 0.2692], ["Y", 0.3609, 0.5021, 0.6903], ["O", 0.1249, 0.8433, 0.7885], ["Y", 0.5577, 0.8528, 0.8528], ["O", 0.2799, 0.6207, 0.6642], ["O", 0.9856, 0.2069, 0.7927], ["O", 0.7789, 0.1916, 0.7658], ["Be", 0.3665, 0.1965, 0.7205], ["Be", 0.1898, 0.9905, 0.802], ["O", 0.4774, 0.2897, 0.7534], ["Be", 0.7197, 0.6622, 0.6931], ["O", 0.7113, 0.7808, 0.7122], ["O", 0.2513, 0.7072, 0.9189], ["O", 0.503, 0.5294, 0.7534], ["O", 0.749, 0.2853, 0.7157], ["Y", 0.204, 0.0396, 0.8731], ["Be", 0.1016, 0.2616, 0.8837], ["O", 0.0089, 0.5292, 0.6718], ["O", 0.9948, 0.4456, 0.7436], ["O", 0.1099, 0.1773, 0.8559], ["O", 0.1877, 0.1186, 0.7155], ["Be", 0.4087, 0.7319, 0.7473], ["O", 0.7363, 0.4096, 0.7806], ["Be", 0.7554, 0.8332, 0.901], ["Be", 0.2847, 0.7835, 0.887], ["Y", 0.4955, 0.8432, 0.9322], ["Y", 0.6984, 0.7688, 0.7639], ["Be", 0.3175, 0.996, 0.9548], ["O", 0.439, 0.3427, 0.7032], ["O", 0.7883, 0.5331, 0.8332], ["O", 0.7715, 0.1542, 0.6674], ["O", 0.8369, 0.693, 0.781], ["O", 0.1382, 0.0916, 0.7982], ["O", 0.184, 0.8441, 0.9593], ["Y", 0.2808, 0.3115, 0.8243], ["O", 0.516, 0.8714, 0.7615], ["O", 0.4582, 0.927, 0.8896], ["Be", 0.3722, 0.6134, 0.8013], ["O", 0.9685, 0.2592, 0.8982], ["O", 0.3968, 0.0724, 0.714], ["Be", 0.2521, 0.5435, 0.8554], ["Be", 0.8979, 0.821, 0.9441], ["O", 0.1652, 0.8172, 0.8747], ["Be", 0.0749, 0.3844, 0.7258], ["O", 0.2231, 0.4161, 0.7287], ["O", 0.0597, 0.5494, 0.9569], ["O", 0.8622, 0.7881, 0.9106], ["Be", 0.9931, 0.7635, 0.768], ["O", 0.8862, 0.4538, 0.8768], ["Be", 0.1845, 0.1621, 0.6798], ["O", 0.7657, 0.9715, 0.9126], ["Y", 0.0479, 0.4289, 0.7929], ["Be", 0.54, 0.4311, 0.7316], ["O", 0.6308, 0.9802, 0.7102], ["Be", 0.5835, 0.8131, 0.7026], ["O", 0.62, 0.735, 0.8831], ["Be", 0.8719, 0.3267, 0.8932], ["O", 0.4585, 0.9911, 0.9589], ["Be", 0.1562, 0.7045, 0.9448], ["O", 0.9653, 0.2307, 0.7218], ["Be", 0.566, 0.3038, 0.7838], ["O", 0.9792, 0.8867, 0.8506], ["Y", 0.5612, 0.0812, 0.7434], ["O", 0.5629, 0.5394, 0.6663], ["Be", 0.3302, 0.393, 0.8915], ["Y", 0.0813, 0.8873, 0.6958], ["O", 0.2031, 0.3054, 0.667], ["O", 0.4253, 0.1616, 0.885], ["O", 0.374, 0.6315, 0.9601], ["O", 0.2073, 0.4311, 0.8798], ["Be", 0.7344, 0.2691, 0.7915], ["O", 0.6668, 0.5215, 0.8908], ["Be", 0.7233, 0.255, 0.6825], ["Be", 0.4456, 0.5488, 0.9471], ["Y", 0.9351, 0.0313, 0.8275], ["O", 0.5226, 0.7203, 0.8086], ["O", 0.731, 0.2036, 0.9072], ["Be", 0.7858, 0.5493, 0.7981], ["Y", 0.2195, 0.7853, 0.8266], ["O", 0.0139, 0.0243, 0.67], ["Be", 0.5465, 0.5667, 0.8865], ["O", 0.0388, 0.5692, 0.8248], ["O", 0.4218, 0.5211, 0.9138], ["Y", 0.8461, 0.0239, 0.7016], ["O", 0.4318, 0.4255, 0.864], ["Be", 0.581, 0.4175, 0.6843], ["O", 0.7794, 0.0703, 0.8585], ["Be", 0.8597, 0.2779, 0.737], ["Y", 0.1756, 0.4713, 0.9276], ["Be", 0.8099, 0.111, 0.8947], ["O", 0.3176, 0.6998, 0.861], ["O", 0.6378, 0.8697, 0.6663], ["O", 0.22, 0.239, 0.9071], ["Be", 0.5054, 0.0835, 0.8804], ["O", 0.2863, 0.3586, 0.7775], ["Y", 0.1053, 0.1726, 0.7553], ["Be", 0.1639, 0.6547, 0.671], ["O", 0.8275, 0.3051, 0.8229], ["Be", 0.7369, 0.2131, 0.9421], ["O", 0.5868, 0.14, 0.8491], ["O", 0.855, 0.6822, 0.9612], ["O", 0.4396, 0.7018, 0.7159], ["Be", 0.2367, 0.2216, 0.9412], ["O", 0.5368, 0.5012, 0.9624], ["O", 0.2537, 0.5003, 0.8222], ["O", 0.5603, 0.1614, 0.7923], ["Be", 0.3303, 0.4879, 0.7553], ["O", 0.3052, 0.0289, 0.8275], ["O", 0.9382, 0.9654, 0.9588], ["Be", 0.8313, 0.0859, 0.7765], ["O", 0.7033, 0.3214, 0.9584], ["O", 0.8591, 0.7043, 0.6734], ["O", 0.8744, 0.9948, 0.7519], ["Be", 0.89, 0.4615, 0.84], ["Be", 0.8038, 0.9928, 0.9479], ["O", 0.7293, 0.9589, 0.7996], ["O", 0.1805, 0.8042, 0.6674], ["O", 0.3091, 0.6108, 0.7699], ["Be", 0.5519, 0.8742, 0.7949], ["Be", 0.6162, 0.0013, 0.6757], ["O", 0.455, 0.9098, 0.8166], ["Y", 0.9073, 0.6872, 0.8709], ["O", 0.6822, 0.5214, 0.7124], ["O", 0.8063, 0.1382, 0.9591], ["O", 0.2963, 0.1293, 0.9578], ["Be", 0.3922, 0.0598, 0.68], ["O", 0.6582, 0.3386, 0.6677], ["Y", 0.5867, 0.3565, 0.8553], ["O", 0.2028, 0.3255, 0.9592], ["O", 0.0039, 0.744, 0.7331], ["Be", 0.4751, 0.0635, 0.82], ["Y", 0.7028, 0.5003, 0.9366], ["O", 0.4936, 0.3611, 0.8074], ["O", 0.2887, 0.1042, 0.6647], ["Be", 0.4428, 0.39, 0.7747], ["Be", 0.7393, 0.1713, 0.8426], ["O", 0.4918, 0.0197, 0.6642], ["Y", 0.8834, 0.5291, 0.7129], ["O", 0.6625, 0.8544, 0.9609]]}, "structure_after_r2scan": {"lattice_angstrom": [[9.567, 5.524, 0.0], [-9.567, 5.524, 0.0], [0.0, 0.0, 44.764]], "sites_fractional": [["Ga", 0.9958, 0.5002, 0.6291], ["Ga", 0.1693, 0.8329, 0.6259], ["Ga", 0.9996, 0.0038, 0.6278], ["Ga", 0.1702, 0.3312, 0.6277], ["Ga", 0.3293, 0.664, 0.6247], ["Ga", 0.3263, 0.1613, 0.6251], ["Ga", 0.5105, 0.5074, 0.6257], ["Ga", 0.6611, 0.8364, 0.627], ["Ga", 0.4955, 0.0019, 0.6235], ["Ga", 0.6628, 0.3346, 0.626], ["Ga", 0.8368, 0.6739, 0.6314], ["Ga", 0.8265, 0.1681, 0.627], ["N", 0.1606, 0.663, 0.6115], ["N", 0.3294, 0.9981, 0.6103], ["N", 0.1627, 0.1648, 0.6112], ["N", 0.3376, 0.4995, 0.6125], ["N", 0.4945, 0.8328, 0.6113], ["N", 0.4954, 0.3322, 0.6126], ["N", 0.675, 0.6768, 0.6127], ["N", 0.8322, 0.0033, 0.6135], ["N", 0.6646, 0.1704, 0.6109], ["N", 0.8319, 0.5048, 0.6142], ["N", 0.0015, 0.8365, 0.6142], ["N", 0.0002, 0.3345, 0.615], ["Ga", 0.1654, 0.666, 0.5685], ["Ga", 0.3324, 0.9994, 0.5677], ["Ga", 0.1657, 0.1662, 0.5685], ["Ga", 0.3339, 0.4994, 0.5689], ["Ga", 0.4994, 0.8329, 0.5683], ["Ga", 0.4993, 0.333, 0.5688], ["Ga", 0.6691, 0.6688, 0.5692], ["Ga", 0.8336, 0.0006, 0.5695], ["Ga", 0.6669, 0.1676, 0.5681], ["Ga", 0.834, 0.5019, 0.5699], ["Ga", 0.9996, 0.8335, 0.5699], ["Ga", 0.0004, 0.334, 0.57], ["N", 0.0, 0.5, 0.5545], ["N", 0.1667, 0.8333, 0.5545], ["N", 0.0, 0.0, 0.5545], ["N", 0.1667, 0.3333, 0.5545], ["N", 0.3333, 0.6667, 0.5545], ["N", 0.3333, 0.1667, 0.5545], ["N", 0.5, 0.5, 0.5545], ["N", 0.6667, 0.8333, 0.5545], ["N", 0.5, 0.0, 0.5545], ["N", 0.6667, 0.3333, 0.5545], ["N", 0.8333, 0.6667, 0.5545], ["N", 0.8333, 0.1667, 0.5545], ["Ga", 0.0, 0.5, 0.5108], ["Ga", 0.1667, 0.8333, 0.5108], ["Ga", 0.0, 0.0, 0.5108], ["Ga", 0.1667, 0.3333, 0.5108], ["Ga", 0.3333, 0.6667, 0.5108], ["Ga", 0.3333, 0.1667, 0.5108], ["Ga", 0.5, 0.5, 0.5108], ["Ga", 0.6667, 0.8333, 0.5108], ["Ga", 0.5, 0.0, 0.5108], ["Ga", 0.6667, 0.3333, 0.5108], ["Ga", 0.8333, 0.6667, 0.5108], ["Ga", 0.8333, 0.1667, 0.5108], ["N", 0.1667, 0.6667, 0.4965], ["N", 0.3333, 1.0, 0.4965], ["N", 0.1667, 0.1667, 0.4965], ["N", 0.3333, 0.5, 0.4965], ["N", 0.5, 0.8333, 0.4965], ["N", 0.5, 0.3333, 0.4965], ["N", 0.6667, 0.6667, 0.4965], ["N", 0.8333, 1.0, 0.4965], ["N", 0.6667, 0.1667, 0.4965], ["N", 0.8333, 0.5, 0.4965], ["N", 0.0, 0.8333, 0.4965], ["N", 1.0, 0.3333, 0.4965], ["Ga", 0.1667, 0.6667, 0.4527], ["Ga", 0.3333, 1.0, 0.4527], ["Ga", 0.1667, 0.1667, 0.4527], ["Ga", 0.3333, 0.5, 0.4527], ["Ga", 0.5, 0.8333, 0.4527], ["Ga", 0.5, 0.3333, 0.4527], ["Ga", 0.6667, 0.6667, 0.4527], ["Ga", 0.8333, 1.0, 0.4527], ["Ga", 0.6667, 0.1667, 0.4527], ["Ga", 0.8333, 0.5, 0.4527], ["Ga", 0.0, 0.8333, 0.4527], ["Ga", 1.0, 0.3333, 0.4527], ["N", 0.0, 0.5, 0.4384], ["N", 0.1667, 0.8333, 0.4384], ["N", 0.0, 0.0, 0.4384], ["N", 0.1667, 0.3333, 0.4384], ["N", 0.3333, 0.6667, 0.4384], ["N", 0.3333, 0.1667, 0.4384], ["N", 0.5, 0.5, 0.4384], ["N", 0.6667, 0.8333, 0.4384], ["N", 0.5, 0.0, 0.4384], ["N", 0.6667, 0.3333, 0.4384], ["N", 0.8333, 0.6667, 0.4384], ["N", 0.8333, 0.1667, 0.4384], ["Ga", 0.0, 0.5, 0.3947], ["Ga", 0.1667, 0.8333, 0.3947], ["Ga", 0.0, 0.0, 0.3947], ["Ga", 0.1667, 0.3333, 0.3947], ["Ga", 0.3333, 0.6667, 0.3947], ["Ga", 0.3333, 0.1667, 0.3947], ["Ga", 0.5, 0.5, 0.3947], ["Ga", 0.6667, 0.8333, 0.3947], ["Ga", 0.5, 0.0, 0.3947], ["Ga", 0.6667, 0.3333, 0.3947], ["Ga", 0.8333, 0.6667, 0.3947], ["Ga", 0.8333, 0.1667, 0.3947], ["N", 0.1667, 0.6667, 0.3804], ["N", 0.3333, 1.0, 0.3804], ["N", 0.1667, 0.1667, 0.3804], ["N", 0.3333, 0.5, 0.3804], ["N", 0.5, 0.8333, 0.3804], ["N", 0.5, 0.3333, 0.3804], ["N", 0.6667, 0.6667, 0.3804], ["N", 0.8333, 1.0, 0.3804], ["N", 0.6667, 0.1667, 0.3804], ["N", 0.8333, 0.5, 0.3804], ["N", 0.0, 0.8333, 0.3804], ["N", 1.0, 0.3333, 0.3804], ["H", 0.3333, 1.0, 0.3576], ["H", 0.1667, 0.1667, 0.3576], ["H", 0.3333, 0.5, 0.3576], ["H", 0.5, 0.8333, 0.3576], ["H", 0.6667, 0.6667, 0.3576], ["H", 0.6667, 0.1667, 0.3576], ["H", 0.8333, 0.5, 0.3576], ["H", 0.0, 0.8333, 0.3576], ["H", 1.0, 0.3333, 0.3576], ["Ga", 0.0071, 0.5055, 0.9973], ["Ga", 0.1669, 0.8323, 0.0012], ["Ga", 0.993, 0.9953, 0.9986], ["Ga", 0.1709, 0.3302, 0.9997], ["Ga", 0.34, 0.66, 0.0004], ["Ga", 0.3294, 0.165, 0.9996], ["Ga", 0.5066, 0.4981, 0.0029], ["Ga", 0.6667, 0.8337, 0.0008], ["Ga", 0.4975, 0.9979, 0.0], ["Ga", 0.6714, 0.3272, 0.9997], ["Ga", 0.8371, 0.669, 0.0016], ["Ga", 0.8319, 0.1633, 0.9999], ["N", 0.1735, 0.6671, 0.0138], ["N", 0.3326, 0.0008, 0.0146], ["N", 0.162, 0.1608, 0.0139], ["N", 0.3363, 0.4942, 0.0156], ["N", 0.4984, 0.8322, 0.0145], ["N", 0.5023, 0.3268, 0.0138], ["N", 0.6703, 0.6689, 0.0155], ["N", 0.8332, 0.0001, 0.0154], ["N", 0.6652, 0.1615, 0.0147], ["N", 0.8373, 0.4991, 0.0134], ["N", 0.003, 0.8352, 0.0148], ["N", 0.0026, 0.3351, 0.012], ["Ga", 0.1676, 0.6665, 0.0576], ["Ga", 0.3335, 0.0004, 0.058], ["Ga", 0.1655, 0.1654, 0.0576], ["Ga", 0.3332, 0.4992, 0.0586], ["Ga", 0.4997, 0.8335, 0.058], ["Ga", 0.5002, 0.3316, 0.0578], ["Ga", 0.6675, 0.6678, 0.0586], ["Ga", 0.8336, 0.0002, 0.0582], ["Ga", 0.6663, 0.1657, 0.058], ["Ga", 0.8343, 0.4998, 0.0575], ["Ga", 0.0007, 0.8345, 0.0581], ["Ga", 0.0004, 0.3339, 0.0568], ["N", 0.0, 0.5, 0.0723], ["N", 0.1667, 0.8333, 0.0723], ["N", 0.0, 0.0, 0.0723], ["N", 0.1667, 0.3333, 0.0723], ["N", 0.3333, 0.6667, 0.0723], ["N", 0.3333, 0.1667, 0.0723], ["N", 0.5, 0.5, 0.0723], ["N", 0.6667, 0.8333, 0.0723], ["N", 0.5, 0.0, 0.0723], ["N", 0.6667, 0.3333, 0.0723], ["N", 0.8333, 0.6667, 0.0723], ["N", 0.8333, 0.1667, 0.0723], ["Ga", 0.0, 0.5, 0.116], ["Ga", 0.1667, 0.8333, 0.116], ["Ga", 0.0, 0.0, 0.116], ["Ga", 0.1667, 0.3333, 0.116], ["Ga", 0.3333, 0.6667, 0.116], ["Ga", 0.3333, 0.1667, 0.116], ["Ga", 0.5, 0.5, 0.116], ["Ga", 0.6667, 0.8333, 0.116], ["Ga", 0.5, 0.0, 0.116], ["Ga", 0.6667, 0.3333, 0.116], ["Ga", 0.8333, 0.6667, 0.116], ["Ga", 0.8333, 0.1667, 0.116], ["N", 0.1667, 0.6667, 0.1303], ["N", 0.3333, 1.0, 0.1303], ["N", 0.1667, 0.1667, 0.1303], ["N", 0.3333, 0.5, 0.1303], ["N", 0.5, 0.8333, 0.1303], ["N", 0.5, 0.3333, 0.1303], ["N", 0.6667, 0.6667, 0.1303], ["N", 0.8333, 1.0, 0.1303], ["N", 0.6667, 0.1667, 0.1303], ["N", 0.8333, 0.5, 0.1303], ["N", 0.0, 0.8333, 0.1303], ["N", 1.0, 0.3333, 0.1303], ["Ga", 0.1667, 0.6667, 0.1741], ["Ga", 0.3333, 1.0, 0.1741], ["Ga", 0.1667, 0.1667, 0.1741], ["Ga", 0.3333, 0.5, 0.1741], ["Ga", 0.5, 0.8333, 0.1741], ["Ga", 0.5, 0.3333, 0.1741], ["Ga", 0.6667, 0.6667, 0.1741], ["Ga", 0.8333, 1.0, 0.1741], ["Ga", 0.6667, 0.1667, 0.1741], ["Ga", 0.8333, 0.5, 0.1741], ["Ga", 0.0, 0.8333, 0.1741], ["Ga", 1.0, 0.3333, 0.1741], ["N", 0.0, 0.5, 0.1884], ["N", 0.1667, 0.8333, 0.1884], ["N", 0.0, 0.0, 0.1884], ["N", 0.1667, 0.3333, 0.1884], ["N", 0.3333, 0.6667, 0.1884], ["N", 0.3333, 0.1667, 0.1884], ["N", 0.5, 0.5, 0.1884], ["N", 0.6667, 0.8333, 0.1884], ["N", 0.5, 0.0, 0.1884], ["N", 0.6667, 0.3333, 0.1884], ["N", 0.8333, 0.6667, 0.1884], ["N", 0.8333, 0.1667, 0.1884], ["Ga", 0.0, 0.5, 0.2321], ["Ga", 0.1667, 0.8333, 0.2321], ["Ga", 0.0, 0.0, 0.2321], ["Ga", 0.1667, 0.3333, 0.2321], ["Ga", 0.3333, 0.6667, 0.2321], ["Ga", 0.3333, 0.1667, 0.2321], ["Ga", 0.5, 0.5, 0.2321], ["Ga", 0.6667, 0.8333, 0.2321], ["Ga", 0.5, 0.0, 0.2321], ["Ga", 0.6667, 0.3333, 0.2321], ["Ga", 0.8333, 0.6667, 0.2321], ["Ga", 0.8333, 0.1667, 0.2321], ["N", 0.1667, 0.6667, 0.2464], ["N", 0.3333, 1.0, 0.2464], ["N", 0.1667, 0.1667, 0.2464], ["N", 0.3333, 0.5, 0.2464], ["N", 0.5, 0.8333, 0.2464], ["N", 0.5, 0.3333, 0.2464], ["N", 0.6667, 0.6667, 0.2464], ["N", 0.8333, 1.0, 0.2464], ["N", 0.6667, 0.1667, 0.2464], ["N", 0.8333, 0.5, 0.2464], ["N", 0.0, 0.8333, 0.2464], ["N", 1.0, 0.3333, 0.2464], ["H", 0.3333, 1.0, 0.2692], ["H", 0.1667, 0.1667, 0.2692], ["H", 0.3333, 0.5, 0.2692], ["H", 0.5, 0.8333, 0.2692], ["H", 0.6667, 0.6667, 0.2692], ["H", 0.6667, 0.1667, 0.2692], ["H", 0.8333, 0.5, 0.2692], ["H", 0.0, 0.8333, 0.2692], ["H", 1.0, 0.3333, 0.2692], ["Y", 0.3615, 0.503, 0.6903], ["O", 0.1225, 0.8459, 0.7881], ["Y", 0.5551, 0.8557, 0.8524], ["O", 0.2812, 0.622, 0.6641], ["O", 0.9821, 0.2086, 0.793], ["O", 0.7765, 0.1941, 0.7657], ["Be", 0.3668, 0.1985, 0.721], ["Be", 0.1857, 0.992, 0.8022], ["O", 0.4703, 0.2885, 0.7532], ["Be", 0.7222, 0.6648, 0.6935], ["O", 0.7122, 0.7825, 0.7122], ["O", 0.2499, 0.7077, 0.9187], ["O", 0.4981, 0.5287, 0.7529], ["O", 0.7477, 0.2871, 0.7155], ["Y", 0.1969, 0.0384, 0.8733], ["Be", 0.0994, 0.2636, 0.8837], ["O", 0.0098, 0.5297, 0.6713], ["O", 0.9924, 0.4473, 0.7432], ["O", 0.1053, 0.1769, 0.8562], ["O", 0.1873, 0.1213, 0.7157], ["Be", 0.4072, 0.7331, 0.7469], ["O", 0.7289, 0.4093, 0.7805], ["Be", 0.7543, 0.8366, 0.9008], ["Be", 0.2813, 0.7842, 0.8869], ["Y", 0.4945, 0.8422, 0.9314], ["Y", 0.6951, 0.7707, 0.764], ["Be", 0.3182, 0.9978, 0.9545], ["O", 0.4391, 0.3431, 0.7029], ["O", 0.7827, 0.5338, 0.833], ["O", 0.7727, 0.1559, 0.6674], ["O", 0.8341, 0.6934, 0.7805], ["O", 0.1342, 0.0931, 0.7984], ["O", 0.1838, 0.8458, 0.959], ["Y", 0.2749, 0.3112, 0.8243], ["O", 0.5135, 0.872, 0.7613], ["O", 0.4549, 0.9288, 0.8895], ["Be", 0.3683, 0.6144, 0.801], ["O", 0.9679, 0.2627, 0.8983], ["O", 0.3946, 0.0724, 0.7141], ["Be", 0.2508, 0.5459, 0.8552], ["Be", 0.8959, 0.8217, 0.9438], ["O", 0.1613, 0.8173, 0.8748], ["Be", 0.0728, 0.3865, 0.7255], ["O", 0.2211, 0.4186, 0.7281], ["O", 0.0584, 0.5505, 0.9567], ["O", 0.8608, 0.791, 0.9104], ["Be", 0.9908, 0.7645, 0.7677], ["O", 0.8871, 0.4573, 0.8764], ["Be", 0.1857, 0.1636, 0.6798], ["O", 0.7656, 0.975, 0.9125], ["Y", 0.045, 0.4306, 0.7925], ["Be", 0.5374, 0.4318, 0.7315], ["O", 0.6326, 0.9819, 0.7102], ["Be", 0.5849, 0.8147, 0.7024], ["O", 0.6167, 0.7377, 0.8834], ["Be", 0.8715, 0.3307, 0.8931], ["O", 0.458, 0.9906, 0.9587], ["Be", 0.1552, 0.7056, 0.9446], ["O", 0.9635, 0.2321, 0.722], ["Be", 0.5596, 0.3025, 0.7836], ["O", 0.9748, 0.8858, 0.8499], ["Y", 0.5591, 0.0803, 0.7434], ["O", 0.5622, 0.5394, 0.6661], ["Be", 0.3281, 0.3957, 0.8912], ["Y", 0.0876, 0.8915, 0.6963], ["O", 0.2047, 0.3063, 0.6668], ["O", 0.4185, 0.1615, 0.8847], ["O", 0.3731, 0.6335, 0.9601], ["O", 0.2057, 0.433, 0.8794], ["Be", 0.7301, 0.2705, 0.7913], ["O", 0.6634, 0.5226, 0.8907], ["Be", 0.7231, 0.256, 0.6824], ["Be", 0.4407, 0.5468, 0.9473], ["Y", 0.9312, 0.0336, 0.8274], ["O", 0.5186, 0.7216, 0.8085], ["O", 0.7314, 0.2082, 0.9072], ["Be", 0.7816, 0.5498, 0.7978], ["Y", 0.215, 0.7869, 0.8266], ["O", 0.0154, 0.0246, 0.6701], ["Be", 0.5446, 0.5691, 0.8867], ["O", 0.0325, 0.5717, 0.8236], ["O", 0.4195, 0.523, 0.9138], ["Y", 0.8478, 0.0256, 0.7018], ["O", 0.4292, 0.429, 0.8636], ["Be", 0.5814, 0.4196, 0.6842], ["O", 0.7761, 0.0734, 0.8586], ["Be", 0.8577, 0.2804, 0.7369], ["Y", 0.1745, 0.4731, 0.9273], ["Be", 0.8089, 0.1146, 0.8947], ["O", 0.3148, 0.7018, 0.8608], ["O", 0.639, 0.8716, 0.6662], ["O", 0.2192, 0.2425, 0.9071], ["Be", 0.498, 0.0831, 0.8797], ["O", 0.2806, 0.3608, 0.7775], ["Y", 0.1017, 0.1734, 0.7554], ["Be", 0.1648, 0.6552, 0.6706], ["O", 0.8222, 0.3065, 0.8227], ["Be", 0.7359, 0.2147, 0.9421], ["O", 0.5815, 0.1404, 0.8489], ["O", 0.8514, 0.6817, 0.9608], ["O", 0.4407, 0.7042, 0.7156], ["Be", 0.2376, 0.2249, 0.9412], ["O", 0.5336, 0.5003, 0.9623], ["O", 0.2497, 0.5023, 0.822], ["O", 0.5555, 0.161, 0.7919], ["Be", 0.326, 0.4891, 0.755], ["O", 0.3005, 0.0301, 0.8277], ["O", 0.9376, 0.9665, 0.9585], ["Be", 0.8281, 0.0887, 0.777], ["O", 0.702, 0.3224, 0.9585], ["O", 0.8592, 0.7035, 0.6734], ["O", 0.8713, 0.9962, 0.7524], ["Be", 0.8857, 0.4629, 0.8394], ["Be", 0.8025, 0.9939, 0.9477], ["O", 0.7247, 0.9615, 0.8], ["O", 0.181, 0.8044, 0.6673], ["O", 0.3067, 0.6126, 0.7695], ["Be", 0.5476, 0.8751, 0.7949], ["Be", 0.618, 0.0028, 0.6758], ["O", 0.4497, 0.9103, 0.8164], ["Y", 0.9032, 0.6876, 0.8705], ["O", 0.681, 0.5225, 0.7125], ["O", 0.8038, 0.1383, 0.9592], ["O", 0.2977, 0.1319, 0.9576], ["Be", 0.3942, 0.0628, 0.6801], ["O", 0.6594, 0.3411, 0.6676], ["Y", 0.5813, 0.3583, 0.8546], ["O", 0.205, 0.3296, 0.9592], ["O", 0.0034, 0.7458, 0.7329], ["Be", 0.4701, 0.0638, 0.8197], ["Y", 0.6987, 0.4988, 0.9364], ["O", 0.487, 0.3604, 0.807], ["O", 0.2896, 0.105, 0.6648], ["Be", 0.4357, 0.3893, 0.7744], ["Be", 0.7348, 0.1733, 0.8426], ["O", 0.4942, 0.023, 0.6644], ["Y", 0.8831, 0.5317, 0.712], ["O", 0.6617, 0.8548, 0.9605]]}, "definitions": "The barrier for holes is the channel's valence edge less the insulator's, and that for electrons is the insulator's conduction edge less the channel's. By our own rule, the glass's valence edge passes over one filled level for every 20 anions, which in oxides usually puts it 0.2 to 0.7 eV under the highest, and with nitrogen can put it further. Its conduction edge passes over up to as many empty levels that are spread over fewer than ten atoms.", "run_times": ["r²SCAN and HSE06 on the channel's crystal (4 atoms): 11 s on 16 vCPUs (Intel Xeon).", "melt, quench and vibrations of the glass with PET-MAD, 6 runs (129 atoms): 2,192 to 3,341 s each on 4 vCPUs (AMD EPYC).", "r²SCAN relaxation of the glass in the DFT code, 6 runs (129 atoms): 73 to 225 s each on 16 vCPUs (AMD EPYC, Intel Xeon).", "levels of the glass in the DFT code, once with HSE06 and twice with dielectric-dependent PBE0, 6 runs (129 atoms): 179 to 435 s each on 16 vCPUs (AMD EPYC, Intel Xeon).", "melt and quench of the insulator on the channel with PET-MAD, 10 runs (306 atoms): 1,515 to 4,765 s each on 16 vCPUs (AMD EPYC).", "r²SCAN relaxation of the stack in the DFT code, 10 runs (396 atoms): 305 to 445 s each on 16 vCPUs (AMD EPYC)."]}